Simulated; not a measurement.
{"formula": "PuNi4", "space_group": "C2/m", "property": "orbital make-up of the electronic states", "method": {"name": "r²SCAN, with Löwdin's projections of the states", "program": "our DFT code", "known_error": "In our tests on 61 crystals, our DFT code and VASP agreed within 0.05 eV on a centre and 1 point on a share nine times in ten, but another choice of orbitals often changes a share by 10 to 60% of itself, and typically moves a centre by 0.1 eV, or by 0.3 for an early metal's d and 0.7 for a metal's p."}, "notes": ["Our DFT code projects the states on free atoms' orbitals, made orthogonal by Löwdin's method, and our own script averages over energy, so counts and shares are approximate.", "A shell's centre is the mean energy of the middle 80% of its filled states, over all its element's atoms, and its marks are the means around their 10% and 90% points. Its count includes its share of the bonds, so a formally empty shell has one too.", "Energies are from the Fermi level, and states are counted down to −12 eV, or −17 for Pu 6d. A shell may have gaps between its marks, so its centre is a mean and needn't be a level. Weight in a distant band can pull a mark far out, and the centre too.", "In reality the 5f states of Pu are much changed by spin–orbit coupling and by correlation, which are left out, so their figures are only a rough guide.", "Densities of states are of both spins, and are converged to about 5%, except beside narrow peaks and in dips. Those at the Fermi level are averaged over about 0.1 eV, so beside a steep edge they take in its tail.", "The rest of the states lies in shells that aren't named, such as most elements' outer s, or in no orbital, as between the atoms. Most metals' empty p shells aren't projected on, so their neighbours' counts and shares take in part of that weight.", "The d shell of Pu is wide enough to take in part of the neighbours' states, so its weight in the filled states and at the Fermi level can be too high.", "The remaining notes are on the crystal's structure and ground state.", "A partly filled 5f shell has several states in r²SCAN, and a calculation can end in one that is up to 0.1 eV per atom above the lowest, with another gap and another ranking of the magnetic orders. In our tests, r²SCAN's volumes for metals with moments on plutonium ran from 6% too small to 10% too large.", "The ground state's moments on plutonium are the spins alone, without the orbital moments that spin–orbit coupling brings. The real moments on plutonium, and their order, may be quite different, and in many such metals they vanish.", "DFT can miss strong correlation in the 5f bands of plutonium, so the real states at the Fermi level may be quite different.", "r²SCAN can give a metal moments that are too large, or that the real one lacks, and can choose the wrong order."], "caution": "The crystal's structure or ground state is in some doubt; see the notes after the results.", "values": {"filled_shells": {"Pu 6d": {"electrons_per_atom": 3.1, "centre_eV": -3.19, "lower_mark_eV": -5.4, "upper_mark_eV": -0.9}, "Pu 5f": {"electrons_per_atom": 5.2, "centre_eV": -1.52, "lower_mark_eV": -2.8, "upper_mark_eV": -0.5}, "Ni 3d": {"electrons_per_atom": 8.8, "centre_eV": -2.06, "lower_mark_eV": -3.7, "upper_mark_eV": -0.7}}, "states_at_the_fermi_level_per_eV_per_atom": 0.97, "mean_states_per_eV_per_atom_in_ranges_from_the_fermi_level": {"−1.5 to 0 eV": 2.21, "−0.3 to 0 eV": 0.88, "0 to 0.3 eV": 1.27, "0 to 1.5 eV": 0.87}, "shares_at_the_fermi_level_percent": {"Ni 3d": 58, "Pu 5f": 26, "Pu 6d": 7, "the rest": 8}, "states_at_the_fermi_level_per_eV_per_atom_of_its_element": {"Pu 6d": 0.34, "Pu 5f": 1.28, "Ni 3d": 0.7}}, "structure": {"cell": {"a": 4.847, "b": 8.425, "c": 10.086, "beta": 99.25}, "sites": [["Pu", "2a", 0, 0, 0], ["Pu", "4i", 0.1253, 0, 0.3566], ["Ni", "4g", 0, 0.336, 0], ["Ni", "4i", 0.4327, 0, 0.7991], ["Ni", "8j", 0.1308, 0.3245, 0.4035], ["Ni", "8j", 0.1856, 0.2502, 0.8035]], "relaxed_in": "r²SCAN", "starting_structure": "a measured one from the Crystallography Open Database"}, "ground_state": {"method": "r²SCAN", "program": "our DFT code", "energy_above_hull_meV_per_atom": 1, "magnetic_order": "ferrimagnetic"}, "notes_on_the_results": {"notes": ["Within 1.5 eV of the Fermi level the density of states, per eV and atom and averaged over about 0.1 eV, is highest (3.43) at −1.45 eV. Within 1.5 eV of the Fermi level it is lowest (0.48) at +0.85 eV.", "The remaining notes are on the crystal's structure and ground state.", "A distortion to a lower symmetry shifts atoms by up to 0.01 Å, which is averaged out in the structure that is given."]}, "run_times": {"this_property": ["Our DFT code, r²SCAN single point with density of states, with its SCF unconverged (30 atoms, 160 k-points, 784-point k-mesh for the density of states, spin-polarised): 20 min on 16 vCPUs (AMD EPYC).", "Our DFT code, r²SCAN single point with density of states (30 atoms, 160 k-points, 784-point k-mesh for the density of states, spin-polarised): 85 min on 32 vCPUs (AMD EPYC).", "Together these used 51 vCPU-hours."]}}